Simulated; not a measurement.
{"formula": "LiCuF2", "space_group": "R-3m", "property": "spin–orbit splittings at the band edges", "method": {"name": "r²SCAN with spin–orbit coupling", "program": "dft", "known_error": "In our tests on 11 semiconductors with no atom heavier than tellurium, r²SCAN's split-off energies were typically 5% under the measured ones (in Carrier and Wei, arXiv:cond-mat/0403409), while its gaps are usually too narrow, and its spin splittings have had only one test against measurement (Sakano et al., arXiv:1205.3005)."}, "notes": ["The bands, and so the gap, were made self-consistent with spin–orbit coupling, with no atom moved.", "The crystal has an inversion, which with time reversal keeps every level twofold, so no band's spins are split.", "Coordinates of k are in the reciprocal axes of the conventional cell.", "The remaining notes are on the crystal's structure and ground state.", "r²SCAN puts Cu's and Ag's filled d levels too high, so such a compound's gap is typically 1 to 2 eV too narrow, and can close."], "values": {"r²SCAN_gap_without_the_coupling_eV": 2.2, "r²SCAN_gap_with_the_coupling_eV": 2.19, "valence_top_at": "zone-boundary point k = (0, 0.5, 1)", "conduction_bottom_at": "Γ", "valence_spin_splitting_meV": 0, "valence_spin_splitting_coefficient_α_eV_Å": 0, "conduction_spin_splitting_meV": 0, "conduction_spin_splitting_coefficient_α_eV_Å": 0}, "structure": {"cell": {"a": 2.873, "c": 17.393}, "sites": [["Li", "3a", 0, 0, 0], ["Cu", "3b", 0, 0, 0.5], ["F", "6c", 0, 0, 0.3952]], "relaxed_in": "r²SCAN", "starting_structure": "a calculated one from the Materials Project"}, "ground_state": {"method": "r²SCAN", "program": "dft", "energy_above_hull_meV_per_atom": 51, "magnetic_order": "none"}, "notes_on_the_results": {"notes": ["Without the coupling, neither edge is a threefold level that lies clear of the other bands, so no split-off energy is given."]}, "run_times": {"this_property": ["r²SCAN+SOC single point with band energies (4 atoms, 256 k-points, with a search for the band edges over many further k-points): 9 s on 4 vCPUs (Intel Xeon)."]}}